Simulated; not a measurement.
{"formula": "C14H14MnN2O5S2", "space_group": "C2/c", "property": "Bader charges", "method": {"name": "r²SCAN+rVV10, with Bader's analysis of the density", "program": "our DFT code", "known_error": "In our tests on over 100 crystals, our DFT code's and VASP's mean charges of an element differed by 0.01 e in the median, and by about 0.3 e at most, in perchlorates, where our DFT code's match a calculation with all the electrons."}, "notes": ["Sites are numbered by element in the order of the structure's list, and are given only where an element's atoms differ by 0.05 e or more.", "A Bader charge is not an oxidation state: in a salt it's usually smaller, and in an alloy it also counts how the atoms share the space.", "Our own script averages the atoms' charges, and gives any maximum of the density on a bond between two like atoms of a non-metal or metalloid to those atoms.", "The remaining notes are on the crystal's structure and ground state.", "Without a U, the gap in r²SCAN+rVV10 of a compound with moments on an open d shell can be several times too narrow.", "r²SCAN+rVV10 can choose the wrong magnetic order, or give one to a crystal that really has none."], "caution": "The crystal's structure or ground state is in some doubt; see the notes after the results.", "structure": {"cell": {"a": 15.68, "b": 6.307, "c": 15.436, "beta": 93.2}, "sites": [["N", "8f", 0.1342, 0.0135, 0.3078], ["H", "8f", 0.0159, 0.4724, 0.2039], ["H", "8f", 0.0323, 0.2094, 0.4733], ["H", "8f", 0.1365, 0.1146, 0.4982], ["H", "8f", 0.1277, 0.305, 0.837], ["H", "8f", 0.1547, 0.3298, 0.2838], ["H", "8f", 0.2086, 0.1482, 0.6321], ["H", "8f", 0.2341, 0.1844, 0.077], ["Mn", "4e", 0, 0.0274, 0.25], ["C", "8f", 0.0557, 0.1322, 0.6066], ["C", "8f", 0.0862, 0.2162, 0.5216], ["C", "8f", 0.1666, 0.8365, 0.3452], ["C", "8f", 0.1813, 0.1902, 0.3162], ["C", "8f", 0.2098, 0.4808, 0.5935], ["C", "8f", 0.2433, 0.1686, 0.8936], ["C", "8f", 0.2417, 0.2986, 0.6358], ["O", "4e", 0, 0.3764, 0.25], ["O", "8f", 0.0277, 0.257, 0.662], ["O", "8f", 0.0582, 0.0654, 0.1181], ["S", "8f", 0.1184, 0.4888, 0.5244]], "relaxed_in": "r²SCAN+rVV10", "starting_structure": "a measured one from the Crystallography Open Database"}, "values": {"mean_charges_e": {"N": -1.36, "H": 0.17, "Mn": 1.55, "C": 0.34, "O": -1.28, "S": 0.19}, "charges_of_unlike_sites_e": {"H1": 0.64, "H2": 0.15, "H3": 0.07, "H4": 0.1, "H5": 0.09, "H6": 0.07, "H7": 0.07, "C1": 1.73, "C2": -0.16, "C3": 0.53, "C4": 0.54, "C5": -0.21, "C6": -0.01, "C7": -0.01}, "mean_basin_volumes_Å3": {"N": 13.9, "H": 5.4, "Mn": 10.1, "C": 9.6, "O": 16.6, "S": 25.0}}, "ground_state": {"method": "r²SCAN+rVV10", "program": "our DFT code", "energy_above_hull_meV_per_atom": 196, "magnetic_order": "ferromagnetic", "kind_of_order_is_decided_in_this_method": false}, "notes_on_the_results": {"notes": ["The remaining notes are on the crystal's structure and ground state.", "The magnetic order is undecided, since the lowest states are too close to rank with confidence.", "The gap depends on the order: in r²SCAN+rVV10 and on the same k-points, another state, with opposed spins and no net moment, has a gap that is 0.06 eV wider."]}, "run_times": {"this_property": ["Our DFT code, r²SCAN+rVV10 single point with Bader charges (76 atoms, 48 k-points, spin-polarised): 2.2 min on 16 vCPUs (AMD EPYC)."]}}